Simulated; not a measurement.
{"formula": "Na2Li8U11W2O44", "space_group": "P-1", "property": "refractive index and optical absorption", "method": {"name": "r²SCAN with spin–orbit coupling, by independent particles, with the shift that would give HSE06's gap without the coupling, and without excitons, local fields or phonons", "program": "dft", "known_error": "In our tests it missed 15 measured gaps of compounds of Tl, Pb or Bi by 0.4 eV on average, mostly too low, and eight refractive indices were 4% too high."}, "notes": ["Each transition is smeared by 0.1 eV, which limits how well an onset is placed.", "The onsets share the error of HSE06's gap.", "The remaining notes are on the crystal's structure and ground state.", "Where empty 5f levels set the gap, that in r²SCAN can be far narrower than a hybrid functional's, and we haven't tested it against measurement.", "With spin–orbit coupling a gap in r²SCAN is usually too narrow, so it needn't be nearer the real one than the gap without."], "caution": "Some of these results are doubtful; see the notes after them.", "values": {"refractive_index_at_long_wavelengths": 2.04, "electronic_permittivity": 4.18, "refractive_index_at_589_nm": 2.11, "refractive_index_at_589_nm_by_polarisation": {"at 37° from a": 2.08, "at 56° from a": 2.11, "at 22° from b": 2.14}, "birefringence_at_long_wavelengths": 0.052, "birefringence_at_589_nm": 0.055, "abbe_number": 20, "onset_of_direct_absorption_at_1_per_μm_eV": 3.39, "onset_above_band_gap_eV": 0.45, "onset_of_direct_absorption_at_10_per_μm_eV": 4.05, "direct_absorption_at_589_nm_per_μm": 0, "efficiency_of_an_ideal_solar_cell_0.5_μm_thick_by_direct_absorption_percent": 2.1}, "structure": {"cell": {"a": 6.942, "b": 11.235, "c": 12.112, "alpha": 99.46, "beta": 106.24, "gamma": 90.15}, "sites": [["Na", "2i", 0.4915, 0.1963, 0.0065], ["Li", "2i", 0.0141, 0.644, 0.9803], ["Li", "2i", 0.2292, 0.3796, 0.5155], ["Li", "2i", 0.2931, 0.7706, 0.489], ["Li", "2i", 0.318, 0.0694, 0.5008], ["U", "1a", 0, 0, 0], ["U", "2i", 0.1941, 0.6443, 0.7197], ["U", "2i", 0.2062, 0.2696, 0.7334], ["U", "2i", 0.2796, 0.8561, 0.2406], ["U", "2i", 0.2885, 0.2185, 0.2553], ["U", "2i", 0.3035, 0.5437, 0.2776], ["W", "2i", 0.2163, 0.9573, 0.7235], ["O", "2i", 0.0244, 0.8365, 0.7218], ["O", "2i", 0.0283, 0.0786, 0.7269], ["O", "2i", 0.1376, 0.7121, 0.309], ["O", "2i", 0.1383, 0.5066, 0.1262], ["O", "2i", 0.1487, 0.3887, 0.3278], ["O", "2i", 0.1477, 0.8083, 0.0802], ["O", "2i", 0.1611, 0.2222, 0.0973], ["O", "2i", 0.1639, 0.651, 0.5649], ["O", "2i", 0.195, 0.2146, 0.579], ["O", "2i", 0.1982, 0.4486, 0.6876], ["O", "2i", 0.2159, 0.0264, 0.1756], ["O", "2i", 0.212, 0.9932, 0.937], ["O", "2i", 0.2153, 0.935, 0.5779], ["O", "2i", 0.2239, 0.6559, 0.877], ["O", "2i", 0.2313, 0.3102, 0.889], ["O", "2i", 0.4002, 0.9178, 0.3976], ["O", "2i", 0.4091, 0.1939, 0.4058], ["O", "2i", 0.408, 0.8448, 0.7824], ["O", "2i", 0.4119, 0.0895, 0.7881], ["O", "2i", 0.4545, 0.6938, 0.228], ["O", "2i", 0.4664, 0.5908, 0.4265], ["O", "2i", 0.4719, 0.3788, 0.2521]], "relaxed_in": "r²SCAN", "starting_structure": "a calculated one from the Materials Project"}, "ground_state": {"method": "r²SCAN", "program": "dft", "energy_above_hull_meV_per_atom": 0, "magnetic_order": "none"}, "notes_on_the_results": {"notes": ["Every transition is moved up by 1.65 eV, which without the coupling would make the least direct gap 3.30 eV, as in HSE06. The coupling narrows r²SCAN's least direct gap by 0.34 eV, to 1.30 eV, which the shift makes 2.95 eV. It narrows r²SCAN's band gap by 0.35 eV, and the same change turns the 3.29 eV in HSE06 into 2.94 eV.", "Direct absorption that is under 1 per μm, but can still matter in a thick piece, begins at the least direct gap of 2.95 eV.", "Some polarisation reaches 1 per μm at 3.35 eV, and at 3.50 eV all of them do, a spread of 0.15 eV. The first polarisation lies at 45° from a and the last at 12° from c, 81° apart.", "Up to 10 eV, the mean ε₂, smoothed by 0.1 eV, has peaks of 2.9 at 5.5 eV and 3.1 at 7.8 eV.", "Sunlight (AM1.5G) offers 2.2 mA/cm² above the band gap of 2.94 eV, of which a film 500 nm thick on a mirror, with no reflection at its front, absorbs 0.9. With only the radiative loss of a perfect absorber with that gap, a film's efficiency would be 2.1%. That is as uncertain as the absorption near the edge.", "Without the coupling, by the same functional and shift, absorption would reach 1 per μm at 3.77 eV, which is 0.48 eV above its band gap of 3.29 eV; the spread between polarisations would be 0.10 eV; the index at 589 nm would be 2.11; the Abbe number would be 21.7; a film's efficiency would be 0.5%.", "With an empty 5f shell, the real absorption can begin far under HSE06's gap. UO₃'s begins about 1 eV under it (Wei et al., Chem. Sci. 16, 6744, 2025), and uranyl salts absorb from 2.5 eV (Skrodzki et al., Sci. Rep. 8, 11629, 2018), though our HSE06 gives UO₂F₂ a gap of 5.0 eV. The shift exceeds the unshifted direct gap with the coupling, so the strength of the absorption near the edge is uncertain. r²SCAN misplaces the f levels of uranium, so the transitions from or to them are unreliable.", "A uranyl group also absorbs light from about 2.5 eV (Skrodzki et al., 2018, Sci. Rep. 8, 11629), by an excitation within the group, which a band gap leaves out.", "The remaining notes are on the crystal's structure and ground state.", "The ground state's band edges weren't searched for again with spin–orbit coupling, so its gap with that may be too wide."]}, "run_times": {"this_property": ["r²SCAN single point (67 atoms, 12 k-points): 16 s on 16 vCPUs (Intel Xeon).", "HSE06 single point with band energies (67 atoms, 8 k-points, bands at 4 k-points): 11 min on 32 vCPUs (AMD EPYC).", "r²SCAN+SOC single point with band energies (67 atoms, 12 k-points, with a search for the band edges over many further k-points): 1.8 min on 16 vCPUs (Intel Xeon).", "r²SCAN+SOC single point with independent-particle optics (67 atoms, 12 k-points, 96-point k-mesh for the optics, 670 empty bands): 2.6 h on 32 vCPUs (AMD EPYC).", "r²SCAN single point with independent-particle optics, 2 runs (67 atoms, 579 bands): 2.8 min (24 k-points, 12-point k-mesh for the optics, k·p interpolation between the k-points) and 3.3 min (12 k-points, 96-point k-mesh for the optics) on 16 vCPUs.", "Together these used 93 vCPU-hours."]}}